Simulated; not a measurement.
{"formula": "Sc0.5Y0.5AlO3", "space_group": "Pnma", "property": "random alloy", "of": {"alloy": "Sc1-xYxAlO3", "x": 0.5}, "method": {"name": "r²SCAN on a special quasirandom cell of 120 atoms, at 0 K and without the entropy of mixing; the gap is HSE06's without spin–orbit coupling, self-consistent on one k-point, plus what a dense mesh adds in the end members, and with degenerate band edges averaged", "program": "The DFT code, and icet 4.0 for the arrangement"}, "notes": ["The formation energy is relative to hcp Y (ferromagnetic in r²SCAN, unlike the real metal; the moments lower that metal by about 40 meV per Y atom), hcp Sc (ferromagnetic in r²SCAN, unlike the real metal; the moments lower that metal by about 40 meV per Sc atom), fcc Al and O₂ molecules.", "Coordinates of k are in the reciprocal axes of the conventional cell."], "caution": "Some of these results are doubtful; see the notes after them.", "values": {"band_gap_eV": 6.59, "band_gap_with_spin_orbit_eV": 6.58, "gap_type": null, "bowing_at_this_x_eV": null, "end_members_gaps_in_this_structure_eV": {"ScAlO3": 6.57, "YAlO3": 7.36}, "mixing_energy_meV_per_atom": 19.1, "interaction_parameter_eV_per_shared_site": 0.383, "formation_energy_eV_per_atom": -3.584, "density_g_per_cm3": 4.83, "volume_Å3_per_atom": 9.76, "volume_above_vegards_law_percent": 0.4}, "structure": {"cell": {"a": 5.293, "b": 7.293, "c": 5.059}, "sites": [[{"Sc": 0.5, "Y": 0.5}, "4c", 0.0625, 0.25, 0.4825], ["Al", "4a", 0, 0, 0], ["O", "4c", 0.4668, 0.25, 0.6032], ["O", "8d", 0.2002, 0.5537, 0.6987]], "relaxed_in": "r²SCAN", "starting_structure": "one between the relaxed ScAlO3 and YAlO3, both begun in the structure of ScAlO3, which is a measured one from the Crystallography Open Database"}, "ground_state": {"method": "r²SCAN", "program": "dft", "energy_above_hull_meV_per_atom": 41}, "notes_on_the_results": {"notes": ["The conduction bottom has only 40% of its weight at zone-boundary point k = (0, 0.5, 0.5), unlike an end member's, so the gap counts as neither direct nor indirect. It may be narrower in a larger cell.", "The bowing has no value, since a band edge is unlike the end members'. Taken as they stand, the gaps would give 2.08 eV.", "That figure is of the gap from Γ to zone-boundary point k = (0, 0.5, 0.5), which is 6.59 eV in ScAlO3 and 7.63 in YAlO3.", "Among measured and predicted phases the hull is of Y3Al5O12 (Ia-3d) and Sc3AlO6 (R-3), and lies 22 meV per atom below the end members in this structure, from which the mixing energy is taken.", "The structure is the supercell's average, in ScAlO3's symmetry, and the atoms lie up to 0.14 Å from its sites. A learned potential took the relaxation's first steps, and DFT finished it."], "on_the_method": {"known_error": "In our tests on 19 crystals other than halides to which it gave over 6 eV, HSE06 missed the measured gap, mostly an edge of absorption, by 0.65 eV on average, and was usually too narrow."}}, "run_times": {"this_property": ["r²SCAN single point, 2 runs (20 atoms): 8 s (216 k-points) and 9 s (72 k-points, spin-polarised) on 4 vCPUs (AMD EPYC).", "r²SCAN relaxation (20 atoms, 72 k-points, 5 steps): 8 s on 4 vCPUs (AMD EPYC 9R45).", "r²SCAN single point with band energies, 2 runs (20 atoms, 72 k-points): 10 s (bands at 30 k-points) and 27 s (bands at 91 k-points) on 4 vCPUs (Intel Xeon).", "The learned potential PET-MAD, first guess at the structure, which DFT may not use (20 atoms): 14 s on 4 vCPUs (Intel Xeon).", "r²SCAN single point, 5 runs (20 atoms): from 11 s (48 k-points) to 27 s (200 k-points) on 4 vCPUs (Intel Xeon), summing to 94 s.", "r²SCAN relaxation, 2 runs: 9 s (20 atoms, 54 k-points, 5 steps) and 64 s (120 atoms, 2×2×2 k-mesh, 4 steps) on 16 vCPUs (Intel Xeon).", "r²SCAN relaxation (20 atoms, 36 k-points, 5 steps): 18 s on 4 vCPUs (Intel Xeon).", "r²SCAN single point with band energies, 2 runs: 19 s (20 atoms, 54 k-points, bands at 80 k-points) and 32 s (120 atoms, 1 k-point, bands at 8 k-points) on 16 vCPUs (Intel Xeon).", "r²SCAN single point with band energies, 3 runs (20 atoms): from 9 s (6 k-points, bands at 9 k-points) to 14 s (54 k-points, bands at 12 k-points) on 4 vCPUs (Intel Xeon), summing to 33 s.", "The learned potential PET-MAD, relaxations of the shaken end members, with the choice of their supercell (120 atoms): 38 s on 4 vCPUs (Intel Xeon).", "HSE06 single point with band energies, 4 runs (20 atoms, bands at 9 k-points): from 19 s (36 k-points) to 44 s (24 k-points) on 16 vCPUs (Intel Xeon), summing to 1.8 min.", "icet and the learned potential PET-MAD, search for a special quasirandom structure, and its relaxation to start DFT from (120 atoms): 43 s on 4 vCPUs (Intel Xeon).", "r²SCAN+SOC single point with band energies, 2 runs (20 atoms, 6 k-points, bands at 9 k-points): 5 to 18 s each on 16 vCPUs (Intel Xeon).", "HSE06 single point with unfolded bands (120 atoms, 1 k-point, bands at 8 k-points): 26 min on 16 vCPUs (Intel Xeon).", "Together these used 8.4 vCPU-hours.", "Its runs, timed or not, include those on its pure end members."]}}